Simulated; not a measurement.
{"formula": "AcGeRuO6", "space_group": "P-31c", "property": "Mössbauer parameters", "of": {"nucleus": "99Ru"}, "method": {"name": "r²SCAN", "program": "dft", "known_error": "In our tests its isomer shifts missed 11 measured ones by 0.06 mm/s on average, of a range of 1.9."}, "notes": ["The parameters are for atoms at rest. Velocities are for the γ ray of 89.4 keV. The coupling is eQVzz, for the excited level's tabulated quadrupole moment Q of +231 mb (Stone, IAEA, INDC(NDS)-0833, 2021).", "The hyperfine field rests on the calculated magnetic order, leaves out its orbital and dipolar parts, which can be as large, and isn't given as a value. In our tests on two oxides, with parallel spins, it was 0.9 and 2.9 times the measured one.", "The isomer shift is against Ru metal, from the density at the nucleus by a straight line that is fitted to the measured shifts of 11 sites. Four of those are complex ions, which we calculated in salts of our own choice. We haven't compared this nucleus's calculated couplings with measured ones.", "The gradients are those of the magnetic state, whose order, uneven filling of the orbitals or slight distortion can give a site a gradient or an asymmetry that the structure's symmetry forbids.", "The gradient at Ru depends on how its open d shell is filled, which spin–orbit coupling, left out here, can change. In our tests on four salts of Fe with nearly degenerate d orbitals, the splittings were mostly 1.6 to 3 times too large.", "The remaining notes are on the crystal's structure and ground state.", "A non-collinear magnetic order, of which none was calculated, may be lower.", "The magnetic orders were compared without spin–orbit coupling, which is strong on Ru, and can change which is lowest.", "r²SCAN can choose the wrong magnetic order, or give one to a crystal that really has none."], "caution": "The crystal's structure or ground state is in some doubt; see the notes after the results.", "structure": {"cell": {"a": 5.113, "c": 10.758}, "sites": [["Ac", "2b", 0, 0, 0], ["Ge", "2c", "1/3", "2/3", 0.25], ["Ru", "2d", "2/3", "1/3", 0.25], ["O", "12i", 0.0075, 0.3831, 0.1504]], "relaxed_in": "r²SCAN", "starting_structure": "a calculated one from the Alexandria database"}, "values": {"sites": {"Ru": {"isomer_shift_mm_per_s": 0.06, "quadrupole_coupling_mm_per_s": 0.2, "Vzz_1e21_V_per_m2": 2.55, "asymmetry": 0.14, "Vzz_axis": "along c", "contact_hyperfine_field_T": null}}}, "ground_state": {"method": "r²SCAN", "program": "dft", "energy_above_hull_meV_per_atom": 0, "magnetic_order": "antiferromagnetic"}, "notes_on_the_results": {"notes": ["At Ru the calculation gives a contact hyperfine field of size 48.6 T.", "By Löwdin's projections, Ru's d orbitals hold 5.93 electrons, and dxy + dx²−y² − (dxz + dyz)/2 − dz² is +0.02, with z along the axis of Vzz. These counts move charge from anions to cations, so they compare only between sites with like neighbours, and to about 0.03 electron. A positive imbalance makes Vzz more positive, but uneven p orbitals, which aren't counted, often outweigh it.", "The remaining notes are on the crystal's structure and ground state.", "Without a U, the gap in r²SCAN of a compound with moments on an open d shell can be several times too narrow."]}, "run_times": {"this_property": ["r²SCAN single point with electric field gradients (36 atoms, 128 k-points, spin-polarised): 2.2 min on 16 vCPUs (Intel Xeon).", "r²SCAN single point (36 atoms, 128 k-points, spin-polarised): 3.0 min on 16 vCPUs (Intel Xeon).", "Together these used 84 vCPU-minutes."]}}